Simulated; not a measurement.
{"title": "the first reaction of F• near the Si–Si back bond of (*Si)₂(*SiF)SiF, on Si(100)-(2×1), with one F on each dimer atom (strained by +2%)", "sort": "an etchant's first reaction at a bond", "process": "chemical etching, by neutral molecules or atoms in a vacuum, with no ions, light or solvent", "equation": "the surface + F(g) → F (on its neighbour Si48), with the surface's Si36–Si48 parted", "notation": "A star marks an atom that is bound to the rest of the solid, a dot a dangling bond, and (g) one molecule or atom in the gas.", "surface": "Si(100)-(2×1), with one F on each dimer atom. The slab was stretched by 2% along both directions of its plane, and its held atoms kept their heights.", "molecules": ["F, fluorine atom"], "method": {"slab": "The slab was cut from the bulk crystal, with 7 atomic layers and an H-capped back. The lowest 2 layers and their H are held. For this record DFT relaxed all but the 32 held atoms of the slab's 80 (Si₅₆H₁₆F₈), in a periodic cell of 11.09 by 11.09 Å at 90° (1.23 nm²) that is 25 Å high. The cell's sides and the held atoms' places were set beforehand, with our DFT code, another plane-wave PAW code.", "dft": "Plane-wave PAW DFT in VASP 6.6.1, with a cutoff of 500 eV, a 2×2 mesh of k-points shifted from Γ by 0.5 and 0.5 of a step, Gaussian smearing of 0.01 eV and a dipole correction. Each gas is one molecule in a box, at the same cutoff. The PAW datasets are VASP's F_GW_new, H_GW and Si, whose projectors are applied in real space on slabs. Structures were converged on r²SCAN+rVV10's own forces, to 0.03 eV/Å unless a doubt says otherwise, by our optimiser, in which a learned potential only chooses the next point. Each energy is then a single point from a fresh start, with its total moment held at a whole number. Where a closed shell on a slab had orbitals that polarise easily, or a narrow gap, a start with opposed moments was tried too, and a triplet if that won, if the gap was narrow or, in r²SCAN+rVV10, if one atom had filled and empty levels close together. A molecule with a small gap was tried at other total moments. Other methods began from r²SCAN+rVV10's moments, and on a slab kept an open shell's total. The lowest state is given, and that search can miss a lower one. The values in HSE06-D3(BJ), rev-vdW-DF2 and RPBE are such single points on r²SCAN+rVV10's structures, and not those methods' own minima or saddles. RPBE has no dispersion term, so can put a state that dispersion binds, as it does a large adsorbed molecule, far too high. Short launches in RPBE start each run, seed its spins, and print the charges of r²SCAN+rVV10's orbitals, which they then hold still. Their energies and forces, of which VASP can warn, aren't used. HSE06's exact exchange is on VASP's coarser grid (PRECFOCK = Fast), which by an estimate puts about 1% of such cases off by 0.02 to 0.05 eV, or over 10% of a small value.", "search": "Paths were searched with the potential PET-MAD (PET-MAD-S 1.6, learned from r²SCAN without spin), with D3(BJ) added. From 3 choices of reacting atoms it relaxed 112 poses with the bonds half made, tried to climb from 7 of them to saddles, and drove the bonds from 10 other starts, and found 13 paths, repeats included. The choices were of these sorts: at the reacting atom; at its neighbour. One of the lowest paths was then tried in DFT. A lower path, or another reaction altogether, may exist. Any barrier between the gas and the path's start wasn't searched for in DFT. Beside those counts, a second search from 24 new starts, with another learned potential, offered DFT no further path. Paths that begin after some other reaction were refused.", "clusters": "A value “on a cluster” is the slab's in HSE06-D3(BJ), plus the named method's less HSE06-D3(BJ)'s on H18FSi10, which is cut from each structure around the reacting atoms, with H on its 18 cut bonds. A gas is its own cluster. Those runs are PySCF's, all-electron and scalar-relativistic (X2C), with density fitting and no counterpoise correction. The functionals are in x2c-TZVPPall with added diffuse functions, and the VV10 and rVV10 terms are evaluated on densities that were converged without them. Whatever the cluster leaves out, such as most of a molecule's binding by dispersion, stays the hybrid's. As a test of the cut, the change from r²SCAN+rVV10 to HSE06-D3(BJ) in the reaction energy differs by 0.02 eV between cluster and slab, or 1% of that value. In six steps of deposition, ωB97M-V's values on a cluster lay a mean 0.07 eV (6%) from its values on the whole slab in our DFT code, mostly binding more, and 0.19 eV (25%) for one adsorption.", "zero_point_terms": "They are harmonic, from the vibrations of 6 atoms at and around the reacting bonds, with all the others held. DFT's are from central differences of 0.03 Å, which soften the turning of an X–H, so that a free H₂'s or HF's reads up to about 200i cm⁻¹. "}, "known_errors": ["For five abstractions of H from silanes and germane by H or Br atoms in the gas, whose measured activation energies are 0.03 to 0.22 eV, r²SCAN+rVV10 and HSE06-D3(BJ) gave no barrier, and CCSD(T) on r²SCAN+rVV10's paths was 67% too low, so all missed our mark. The highest step of one atom's removal didn't predict the measured activation energies of eight whole etches of Si and SiO₂, and missed our mark. Three of those, all by halogens or their atoms, had a stage for which no path to a stable product was found, and the other five were off by 0.8 eV on average (about 80%). These checks, and any counts of repeated searches, are from calculations in our DFT code, another code. The quickest 26 of 28 steps that were searched afresh in both codes had the same sort of outcome, though in one a search found only a part of the path. Their r²SCAN+rVV10 barriers and other energies differed by a mean 0.018 eV (under 2%), and by at most 0.05 eV but for two reaction energies (0.13 and 0.28 eV), whose searches probably found different products. The other 2 weren't compared.", "In a random 44 steps with a whole barrier, a harder search from another seed moved that by a mean 0.04 eV (3%), and lowered no highest saddle by over 0.05 eV, but in two it found only a barrier 0.3 or 0.5 eV (5 or 48%) higher. Of eight with a partial or stray path, it lowered one by 1.05 eV (75% of those barriers' mean). Of 11 with no barrier, it gave a saddle in one. ", "Energies are electronic ones, extrapolated to no smearing, with no zero-point, thermal or entropy terms and no spin–orbit coupling. They hold for this slab and coverage, and the slab's size wasn't varied for this case.", "Only this bond was searched, so the etchant may react more easily at another. "], "doubts": ["Semilocal DFT spreads an unpaired electron too widely, which usually lowers a radical's barriers, and can remove them.", "Some of these results are doubtful; see the notes after them."], "reacting_bonds": {"mechanism_searched": "A search for the cleavage of just this bond found no path from the whole etchant and surface. So this one asked only for the radical's binding to either of its atoms, and the equation tells what followed. A further try then did find a path for that cleavage, which has a record of its own.", "how_the_search_began": "at its neighbour", "bonds_to_form": ["Si48–F81"]}, "outcome": "No barrier was found along this path. DFT followed it downhill to the reacted state. It starts 0.18 eV below the reactants apart, with the gas's nearest atom 3.0 Å from one of the surface's.", "values": [{"quantity": "barrier from the path's start to its end", "definition": "No saddle was found, in r²SCAN+rVV10. The other methods didn't test that.", "eV": {"r²SCAN+rVV10": 0.0}}, {"quantity": "reaction energy", "definition": "The energy of the path's end less that of the reactants apart. It's negative where the step releases energy. The product is the minimum in which this path ends, and may not be the lowest.", "eV": {"r²SCAN+rVV10": -3.38, "HSE06-D3(BJ)": -3.16, "rev-vdW-DF2": -3.56, "RPBE": -3.07, "ωB97M-V on a cluster": -3.24}, "agreement": "The slab's 3 methods with dispersion agree on the sign, and span 0.40 eV, or 12% of r²SCAN+rVV10's value. RPBE, without dispersion, has the same sign as r²SCAN+rVV10.", "zero_point_term_to_add_eV": {"r²SCAN+rVV10": 0.05}}], "states": {"about": "All of these are r²SCAN+rVV10's, unless a key names another method. An atom's number is its place in the cell, and a bonded neighbour is any atom within about 1.3 times the sum of the covalent radii, which at a saddle can be a mere contact. Energies count from the surface before the step, with any arriving gas far away. An atom's moment is that within its Voronoi cell. A slab's gap and edges are those of the whole thin slab at its k-points, surface states and underside included, so they aren't the material's own. Those points omit Γ, so they can overstate even the slab's gap, and serve only to compare states. The dipole is the whole cell's, and is positive where its positive end is on top. Bader's charges are left out where their basins were doubtful, and on a slab with covalent bonds between like atoms, where their signs can mislead. Hirshfeld's are on another scale, and are usually several times smaller. ", "in_order": [{"state": "the surface before the step", "is": "a minimum", "bonded_neighbours_Å": {"Si48": "Si36 2.37, Si49 2.37, Si56 2.37, Si33 2.39"}, "hirshfeld_charges_e": {"Si48": -0.01}, "gap_eV": {"r²SCAN+rVV10": 1.39, "HSE06-D3(BJ)": 1.84}, "band_edges_from_the_vacuum_eV": {"r²SCAN+rVV10": {"highest_filled": -6.9, "lowest_empty": -5.51}, "HSE06-D3(BJ)": {"highest_filled": -7.25, "lowest_empty": -5.41}}, "dipole_e_Å": -1.02}, {"state": "the arriving gas", "is": "an atom of F", "bonded_neighbours_Å": {"F81": "none"}, "hirshfeld_charges_e": {"F81": 0.0}, "moments_muB": {"molecule": 1.0, "F81": 1.0}}, {"state": "the path's start", "is": "no minimum, but the point from which DFT's free relaxation began, as the potential's search placed it", "energy_eV": -0.18, "lengths_Å": {"Si48–F81": 4.58}}, {"state": "the path's end", "is": "a minimum", "energy_eV": -3.38, "lengths_Å": {"Si48–F81": 1.64}, "bonded_neighbours_Å": {"Si48": "F81 1.64, Si56 2.40, Si49 2.40, Si33 2.41", "F81": "Si48 1.64"}, "hirshfeld_charges_e": {"Si48": 0.13, "F81": -0.18}, "moments_muB": {"cell": 1.0, "Si36": 0.51}, "gap_eV": {"r²SCAN+rVV10": 0.73, "HSE06-D3(BJ)": 1.06}, "dipole_e_Å": -1.17, "other_bonds_since_the_reactants": "Si36–Si48 parted"}]}, "structures": {"about": "Positions in Å of the reacting groups and the atoms that hold them, with the vacuum along +z. The minima and saddles are r²SCAN+rVV10's. The slab is periodic in its plane, so two bonded atoms may be printed a cell apart.", "the path's start": "Si33 0.00 5.54 12.42; Si36 2.77 2.78 12.19; Si48 1.45 4.09 13.67; Si49 3.31 5.02 14.83; Si56 0.53 2.23 14.83; F81 0.42 5.33 17.95", "the path's end": "Si33 0.01 5.54 12.40; Si36 2.84 2.71 12.17; Si48 1.11 4.43 14.24; Si49 3.35 5.03 14.85; Si56 0.51 2.19 14.85; F81 0.33 5.22 15.44"}, "notes_on_the_results": {"doubts": ["By the path's end, Si36–Si48 parted too. The search didn't ask for that, and the energies include it."]}, "run_times": ["search for the step's paths with the learned potential PET-MAD and D3(BJ), 2 runs (81 atoms): 961 to 1,624 s each on 16 vCPUs (AMD EPYC, Intel Xeon).", "starts for a second search with the learned potential PET-MAD and D3(BJ), 2 runs (81 atoms): 61 to 104 s each on 8 vCPUs (AMD EPYC, Intel Xeon).", "searches for saddles and their ends with a learned potential, and not DFT, 2 runs (81 atoms): 43 to 49 s each on one shared H100.", "search for the lowest product with the learned potential PET-MAD and D3(BJ) (81 atoms): 235 s on 16 vCPUs (AMD EPYC).", "single points of a molecule or a capped cluster in HSE06-D3(BJ), ωB97M-V, r²SCAN+rVV10, in a triple-zeta basis, in PySCF, 4 runs (25 to 29 atoms): 238 to 909 s each on 16 vCPUs (AMD EPYC, Intel Xeon).", "single points of a molecule or a capped cluster in HSE06-D3(BJ), ωB97M-V, r²SCAN+rVV10, in a triple-zeta basis, in PySCF (1 atoms): 9 s on 8 vCPUs (Intel Xeon).", "search for open lines to the bond with the learned potential PET-MAD and D3(BJ) (81 atoms): 864 s on 16 vCPUs (AMD EPYC).", "first guesses at the step's saddles with the learned potential PET-MAD and D3(BJ) (81 atoms): 120 s on 16 vCPUs (AMD EPYC).", "relaxations with a learned potential, and not DFT (81 atoms): 32 s on one shared H100.", "checks of the proposed structures with the learned potential PET-MAD and D3(BJ) (81 atoms): 16 s on 8 vCPUs (AMD EPYC).", "search for an intact product with the learned potential PET-MAD and D3(BJ) (81 atoms): 161 s on 16 vCPUs (Intel Xeon)."]}